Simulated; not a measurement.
{"formula": "Sr2Ga3Ge4", "space_group": "Cmce", "property": "Bader charges", "method": {"name": "r²SCAN, with Bader's analysis of the density", "program": "our DFT code", "known_error": "In our tests on over 100 crystals, our DFT code's and VASP's mean charges of an element differed by 0.01 e in the median, and by about 0.3 e at most, in perchlorates, where our DFT code's match a calculation with all the electrons."}, "notes": ["Sites are numbered by element in the order of the structure's list, and are given only where an element's atoms differ by 0.05 e or more.", "A Bader charge is not an oxidation state: in a salt it's usually smaller, and in an alloy it also counts how the atoms share the space.", "Our own script averages the atoms' charges, and gives any maximum of the density on a bond between two like atoms of a non-metal or metalloid to those atoms.", "Electrons between the atoms, as in an electride, count as an atom's unless the density has a maximum there."], "values": {"mean_charges_e": {"Sr": 1.34, "Ga": 0.07, "Ge": -0.72}, "charges_of_unlike_sites_e": {"Ga1": 0.15, "Ga2": 0.03}, "mean_basin_volumes_Å3": {"Sr": 18.6, "Ga": 18.6, "Ge": 25.2}}, "structure": {"cell": {"a": 6.162, "b": 15.57, "c": 8.086}, "sites": [["Sr", "8f", 0, 0.1128, 0.415], ["Ga", "4a", 0, 0, 0], ["Ga", "8e", 0.25, 0.282, 0.25], ["Ge", "8e", 0.25, 0.4449, 0.25], ["Ge", "8f", 0, 0.189, 0.0483]], "relaxed_in": "r²SCAN", "starting_structure": "a calculated one from the Alexandria database"}, "ground_state": {"method": "r²SCAN", "program": "our DFT code", "energy_above_hull_meV_per_atom": 136, "magnetic_order": "none"}, "run_times": {"this_property": ["Our DFT code, r²SCAN single point with Bader charges (18 atoms, 240 k-points): 36 s on 16 vCPUs (Intel Xeon)."]}}